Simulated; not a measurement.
{"formula": "TbRu2CP", "space_group": "Cmcm", "property": "phonon-limited electrical resistivity", "method": {"name": "Harmonic phonons and their coupling to the electrons by linear response in r²SCAN, without spin–orbit coupling, and then the Boltzmann equation, whose result our own script scales to the converged plasma energy", "program": "our DFT code", "known_error": "In our tests it gave 0.35 to 1.6 times the measured resistivities of 37 compounds, and typically 0.85 times, but no crystal in those tests has 4f moments."}, "notes": ["The mesh of phonons stands for a supercell 13 Å wide. The electrons' smearing of 0.4 eV, with which the phonons were calculated, can hide a weak charge-density wave. For the sums over the Fermi surface, the phonons and their coupling were interpolated onto a much denser mesh.", "The resistivity that is given without an axis is the inverse of the conductivity's mean over directions, the mean free path is a mean too, and the plasma energy a root mean square.", "The 4f moments of Tb, which would scatter the carriers too, are left out.", "In our tests on 20 superconductors, λ in r²SCAN was typically 1.5 times the value inferred from experiment.", "The remaining notes are on the crystal's structure and ground state.", "Tb is calculated as trivalent, with its 4f electrons held in the core, so their moment and levels are left out. Its PAW file is pslibrary's, regenerated with an added f projector that was set by agreement with VASP."], "caution": "Some of these results are doubtful; see the notes after them.", "structure": {"cell": {"a": 3.784, "b": 10.955, "c": 7.037}, "sites": [["Tb", "4c", 0, 0.4554, 0.25], ["Ru", "8f", 0, 0.1657, 0.0535], ["C", "4a", 0, 0, 0], ["P", "4c", 0, 0.7308, 0.25]], "relaxed_in": "r²SCAN", "starting_structure": "a calculated one from the Materials Project"}, "values": {"resistivity_300K_microohm_cm": 30, "resistivity_by_axis_300K_microohm_cm": {"a": 38, "b": 44, "c": 20}, "resistivity_rise_300K_percent_per_K": 0.4, "resistivity_77K_microohm_cm": 3.6, "resistivity_of_8nm_wire_along_best_of_three_axes_300K_microohm_cm": 33, "current_weighted_mean_free_path_300K_nm": 7.7, "drude_lifetime_300K_fs": 15, "electronic_thermal_conductivity_by_wiedemann_franz_300K_W_per_m_K": 24, "plasma_energy_eV": 3.2, "plasma_energy_by_axis_eV": {"a": 2.9, "b": 2.6, "c": 4.1}, "root_mean_square_fermi_speed_1e6_m_per_s": 0.45, "states_of_both_spins_at_fermi_level_per_eV_per_atom": 0.3, "electron_phonon_coupling_lambda": 0.3, "transport_electron_phonon_coupling": 0.31, "phonon_energy_below_which_half_of_the_transport_coupling_lies_meV": 21, "phonon_energy_below_which_half_of_the_resistivity_at_77K_lies_meV": 15}, "ground_state": {"method": "r²SCAN", "program": "our DFT code", "energy_above_hull_meV_per_atom": 0, "magnetic_order_without_4f_moments": "none"}, "notes_on_the_results": {"notes": ["In μΩ cm, the resistivity is 1207 times the transport coupling, λ_tr, over the square of the plasma energy in eV, times 0.88 for how fully 300 K excites the phonons, and times 0.98 for the rest: the current favours the states that scatter least, and the bands change within kT of the Fermi level. The rise with temperature and the value at 77 K are by Ziman's formula, which at 77 K lay 10 to 80% above the full Boltzmann equation in our tests.", "The wire is a square one along c, the best of three directions at right angles, whose walls scatter every electron diffusely. Wires in other directions may differ: in our two tests on cubic metals, they gave up to 7% more in NiAl, and about twice as much in ReO₃.", "The mean free path isn't scaled to the converged plasma energy, and its convergence with the mesh for the Fermi surface wasn't checked. With an eighth of the points on the mesh for the Fermi surface, the resistivity comes out within 1%, and the wire's differs by under 1%. The full mesh's density of states is within 3% of the converged one. The phonons' own mesh wasn't refined. At q = (0, 0, 0.5), q = (0, 1, 0.5) and q = (0.5, 0.5, 0) in the reciprocal axes of the cell that is given, where a distortion would double the primitive cell, the phonons are merely interpolated, so an instability there could be missed."]}, "run_times": {"this_property": ["Our DFT code, r²SCAN single point, 2 runs (10 atoms): 11 s (72 k-points) and 12 s (600 k-points) on 4 vCPUs.", "Our DFT code, r²SCAN relaxation (10 atoms, 300 k-points, 3 steps): 7 s on 16 vCPUs (Intel Xeon).", "Our DFT code, r²SCAN DFPT electron–phonon coupling with its ground state, Boltzmann resistivity and Eliashberg equations (10 atoms, 324 k-points, 12-point q-mesh, 6,144-point fine k- and q-mesh): 49 min on 60 vCPUs (AMD EPYC).", "Together these used 49 vCPU-hours."]}}